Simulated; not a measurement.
{"formula": "MgHgSe2", "space_group": "Cm", "property": "Seebeck coefficient against doping and temperature", "of": {"carriers": "electrons"}, "method": {"name": "Boltzmann equation at a constant relaxation time, on HSE06's bands with spin–orbit coupling, as our own script fitted them to its levels and r²SCAN's", "program": "The DFT code and BoltzTraP2 26.3.1", "known_error": "In our tests on 16 doped crystals with gaps under 1 eV in r²SCAN, it missed 66 measured coefficients by 20 μV/K in the median, and nine in ten by under 70."}, "notes": ["BoltzTraP2 interpolated the bands from 205 k-points that symmetry leaves distinct, and misses further points near the edges by about 1 meV.", "Each mass is that of one parabolic band with as many electrons and the same conductivity or Seebeck coefficient.", "The values without an axis are for grains of all orientations side by side. In so low a symmetry the axes are the conductivity's principal ones, which are found anew at each doping and temperature.", "While one sign of carrier conducts, the coefficient depends on how the relaxation time changes with energy, and not on its length. The second set of values has scattering in proportion to the density of states, which in doped crystals missed measurements by more, nearly always falling short, and sometimes had the wrong sign.", "The highest power factor is sought among the dopings of 10¹⁷ to 10²¹ per cm³ that give the coefficient the carriers' own sign, and leave the Fermi level within 0.5 eV of the gap.", "Doping only moves the Fermi level in the static crystal's bands, which is crude at 10²¹ per cm³. Phonon drag and polarons are left out, and whether the crystal can be so doped or so heated isn't calculated.", "The remaining notes are on the crystal's structure and ground state.", "Without spin–orbit coupling, a narrow gap in r²SCAN+rVV10 of a compound of Sb, Te, Hg or Tl can be too wide as well as too narrow."], "caution": "Some of these results are doubtful; see the notes after them.", "values": {"net_doping_per_cm3": [1e+18, 1e+19, 1e+20, 1e+21], "seebeck_coefficient_microvolt_per_K": {"300 K": [-245, -89, -24, null], "600 K": [-336, -156, -49, null], "900 K": [-392, -205, -72, null]}, "seebeck_coefficient_with_scattering_by_density_of_states_microvolt_per_K": {"300 K": [-195, -54, -6, null], "600 K": [-279, -106, -13, null], "900 K": [-331, -146, -23, null]}, "seebeck_coefficient_by_axis_microvolt_per_K": {"best conducting": {"300 K": [-245, -89, -25, null], "600 K": [-336, -156, -49, null], "900 K": [-393, -206, -74, null]}, "second": {"300 K": [-245, -89, -25, null], "600 K": [-336, -157, -50, null], "900 K": [-394, -206, -74, null]}, "third": {"300 K": [-245, -89, -23, null], "600 K": [-335, -155, -46, null], "900 K": [-391, -203, -68, null]}}, "conductivity_over_relaxation_time_1e18_per_ohm_m_s": {"300 K": [0.19, 1.7, 12, null], "600 K": [0.17, 1.6, 12, null], "900 K": [0.16, 1.5, 12, null]}, "conductivity_over_relaxation_time_by_axis_1e18_per_ohm_m_s": {"best conducting": {"300 K": [0.21, 1.9, 14, null], "600 K": [0.2, 1.8, 14, null], "900 K": [0.18, 1.7, 13, null]}, "second": {"300 K": [0.18, 1.7, 12, null], "600 K": [0.17, 1.6, 12, null], "900 K": [0.16, 1.5, 12, null]}, "third": {"300 K": [0.17, 1.6, 11, null], "600 K": [0.16, 1.5, 11, null], "900 K": [0.15, 1.4, 10, null]}}, "undoped_seebeck_coefficient_microvolt_per_K": {"900 K": -595}, "undoped_seebeck_coefficient_with_scattering_by_density_of_states_microvolt_per_K": {"900 K": -797}, "undoped_seebeck_coefficient_by_axis_microvolt_per_K": {"best conducting": {"900 K": -463}, "second": {"900 K": -692}, "third": {"900 K": -678}}, "undoped_conductivity_over_relaxation_time_1e18_per_ohm_m_s": {"900 K": 0.00071}, "undoped_conductivity_over_relaxation_time_by_axis_1e18_per_ohm_m_s": {"best conducting": {"900 K": 0.00087}, "second": {"900 K": 0.00066}, "third": {"900 K": 0.00062}}, "undoped_carriers_of_each_sign_per_cm3": {"900 K": 3800000000000000.0}, "fermi_level_above_the_conduction_band_bottom_eV": {"300 K": [0.0, 0.11, 0.43, null], "600 K": [-0.07, 0.08, 0.42, null], "900 K": [-0.16, 0.05, 0.41, null]}, "conductivity_mass_in_electron_masses": {"300 K": [0.15, 0.16, 0.23, null], "600 K": [0.16, 0.17, 0.23, null], "900 K": [0.18, 0.18, 0.24, null]}, "seebeck_mass_in_electron_masses": {"300 K": [0.14, 0.15, 0.17, null], "600 K": [0.15, 0.15, 0.18, null], "900 K": [0.15, 0.16, 0.18, null]}, "highest_power_factor_over_relaxation_time_1e10_W_per_m_K2_s": {"300 K": 1.5, "600 K": 4.1, "900 K": 7.3}, "doping_at_that_power_factor_per_cm3": {"300 K": 4e+18, "600 K": 1e+19, "900 K": 3e+19}, "seebeck_coefficient_at_that_power_factor_microvolt_per_K": {"300 K": -137, "600 K": -136, "900 K": -137}, "gap_of_these_bands_eV": 1.43}, "structure": {"cell": {"a": 14.17, "b": 4.289, "c": 7.339, "beta": 100.29}, "sites": [["Mg", "2a", 0, 0, 0], ["Mg", "2a", 0.2525, 0, 0.7483], ["Hg", "2a", 0.5027, 0, 0.5032], ["Hg", "2a", 0.75, 0, 0.2372], ["Se", "2a", 0.0693, 0, 0.7], ["Se", "2a", 0.3118, 0, 0.4379], ["Se", "2a", 0.5585, 0, 0.1754], ["Se", "2a", 0.8164, 0, 0.9197]], "relaxed_in": "r²SCAN+rVV10", "starting_structure": "a calculated one from the Alexandria database"}, "ground_state": {"method": "r²SCAN+rVV10", "program": "dft", "energy_above_hull_meV_per_atom": 35, "magnetic_order": "none"}, "notes_on_the_results": {"notes": ["The bands are r²SCAN's, corrected by a fit to HSE06's own levels at 37 k-points. Near the edges the fit misses a point that is left out of it by about 5 meV, on average.", "The bands have a gap of 1.43 eV, against a gap of 1.00 eV in r²SCAN with spin–orbit coupling.", "Within 0.3 eV of their bottom, the conduction bands have minima at Γ (one valley).", "The undoped values hang on the gap, and the coefficient above all on the assumption that electrons and holes have the same relaxation time. At 900 K they hold only for a perfect crystal, since a real one's defects can outnumber so few carriers. At 900 K the coefficient can be tens of μV/K off, since the sums count no state over 18 kT from the Fermi level. At 300 and 600 K the gap is too wide for the sums to give them.", "A null Seebeck coefficient at one doping is where the Fermi level would lie over 0.5 eV beyond the gap, which wasn't calculated."]}, "run_times": {"this_property": ["r²SCAN single point, 2 runs (8 atoms): 17 s (48 k-points) and 36 s (200 k-points) on 4 vCPUs (AMD EPYC).", "r²SCAN single point with band energies, 2 runs (8 atoms, 48 k-points): 14 s (bands at 5 k-points) and 41 s (bands at 97 k-points) on 4 vCPUs (AMD EPYC).", "r²SCAN+SOC single point with band energies, 5 runs (8 atoms, 48 k-points): from 13 s (bands at 5 k-points) to 44 s (bands at 117 k-points) on 16 vCPUs (AMD EPYC), summing to 2.1 min.", "Gaussian-process model of a hybrid's correction to the bands, 3 runs: 1 to 2 s each on 4 vCPUs (Intel Xeon), summing to 5 s.", "HSE06+SOC single point with band energies, 2 runs (8 atoms, 16 k-points, light settings): 2.0 min (bands at 12 k-points) and 2.2 min (bands at 18 k-points) on 16 vCPUs (AMD EPYC).", "BoltzTraP2, band interpolation and Boltzmann transport (8 atoms, 12 bands, 205 irreducible k-points): 19 s on 4 vCPUs (Intel Xeon).", "BoltzTraP2, band interpolation and search for valleys (8 atoms, 12 bands, 205 irreducible k-points): 13 s on 4 vCPUs (Intel Xeon).", "Together these used 1.8 vCPU-hours."]}}